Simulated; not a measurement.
{"formula": "Y4Pd3Ga", "space_group": "Pmm2", "property": "Bader charges", "method": {"name": "r²SCAN, with Bader's analysis of the density", "program": "our DFT code", "known_error": "In our tests on over 100 crystals, our DFT code's and VASP's mean charges of an element differed by 0.01 e in the median, and by about 0.3 e at most, in perchlorates, where our DFT code's match a calculation with all the electrons."}, "notes": ["Sites are numbered by element in the order of the structure's list, and are given only where an element's atoms differ by 0.05 e or more.", "A Bader charge is not an oxidation state: in a salt it's usually smaller, and in an alloy it also counts how the atoms share the space.", "Our own script averages the atoms' charges, and gives any maximum of the density on a bond between two like atoms of a non-metal or metalloid to those atoms.", "Electrons between the atoms, as in an electride, count as an atom's unless the density has a maximum there."], "structure": {"cell": {"a": 3.772, "b": 4.491, "c": 10.718}, "sites": [["Y", "1a", 0, 0, 0], ["Y", "1b", 0, 0.5, 0.2845], ["Y", "1c", 0.5, 0, 0.503], ["Y", "1d", 0.5, 0.5, 0.7738], ["Pd", "1a", 0, 0, 0.7224], ["Pd", "1b", 0, 0.5, 0.5553], ["Pd", "1c", 0.5, 0, 0.2183], ["Ga", "1d", 0.5, 0.5, 0.0605]], "relaxed_in": "r²SCAN", "starting_structure": "a calculated one from the Alexandria database"}, "values": {"mean_charges_e": {"Y": 1.63, "Pd": -1.69, "Ga": -1.42}, "charges_of_unlike_sites_e": {"Y1": 1.58, "Y2": 1.63, "Y3": 1.64, "Y4": 1.64, "Pd1": -1.66, "Pd2": -1.65, "Pd3": -1.77}, "mean_basin_volumes_Å3": {"Y": 16.7, "Pd": 28.9, "Ga": 28.0}}, "ground_state": {"method": "r²SCAN", "program": "our DFT code", "energy_above_hull_meV_per_atom": 20, "magnetic_order": "none"}, "run_times": {"this_property": ["Our DFT code, r²SCAN single point with Bader charges (8 atoms, 480 k-points): 44 s on 4 vCPUs (AMD EPYC)."]}}